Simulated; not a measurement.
{"formula": "Eu2W3O12", "space_group": "C2/c", "property": "relaxed structure and ground state", "method": {"name": "PBEsol", "program": "dft", "in_general": "The crystal is relaxed with density functional theory in a plane-wave PAW code, using PBEsol, a GGA functional, with spin. DFT starts from a learned potential's guess (PET-MAD or PET-OMat) where that lies near the starting structure, and from the starting structure too where the guess goes far. A few collinear magnetic orders are tried wherever a moment survives, and the relaxation keeps the starting symmetry unless such an order lowers it. All this is at 0 K, for perfectly ordered crystals, without zero-point energy, spin–orbit coupling, a Hubbard U or long-range dispersion forces.", "caveats": ["PBEsol puts Eu's filled 4f levels too high, which narrows the gap of a compound of divalent Eu or closes it, and its volume can be 10% too small.", "The ground state's runs didn't search the filling of the open d or f shell, so a state of lower energy, perhaps with a gap, may have been missed."]}, "notes": ["PBEsol puts Eu's filled 4f levels too high, which narrows the gap of a compound of divalent Eu or closes it, and its volume can be 10% too small."], "caution": "Some of these results are doubtful; see the notes after them.", "values": {"volume_Å3_per_atom": 13.89, "density_g_per_cm3": 7.37, "formation_energy_eV_per_atom": -2.485, "band_gap_eV": 0.0, "magnetic_order": "ferromagnetic", "net_spin_moment_μB_per_formula_unit": 12.0, "largest_atomic_spin_moment_μB": 5.97}, "structure": {"cell": {"a": 7.694, "b": 11.37, "c": 11.456, "beta": 109.57}, "sites": [["Eu", "8f", 0.1645, 0.1231, 0.0923], ["W", "4e", 0, 0.8681, 0.25], ["W", "8f", 0.1454, 0.393, 0.5526], ["O", "8f", 0.0557, 0.2824, 0.4423], ["O", "8f", 0.0606, 0.4637, 0.9233], ["O", "8f", 0.1256, 0.211, 0.8903], ["O", "8f", 0.1363, 0.0462, 0.4565], ["O", "8f", 0.168, 0.0417, 0.721], ["O", "8f", 0.223, 0.3193, 0.6989]], "relaxed_in": "PBEsol", "starting_structure": "a measured one from the Crystallography Open Database", "before_relaxation": {"space_group": "C2/c", "cell": {"a": 7.676, "b": 11.463, "c": 11.396, "beta": 109.63}, "sites": [["Eu", "8f", 0.1662, 0.1232, 0.0934], ["W", "4e", 0, 0.8682, 0.25], ["W", "8f", 0.1452, 0.3935, 0.5507], ["O", "8f", 0.052, 0.286, 0.442], ["O", "8f", 0.053, 0.459, 0.923], ["O", "8f", 0.132, 0.208, 0.888], ["O", "8f", 0.141, 0.05, 0.462], ["O", "8f", 0.161, 0.045, 0.721], ["O", "8f", 0.222, 0.32, 0.695]]}}, "measured": ["Measured at an unlisted temperature: a = 7.676 Å, b = 11.463 Å, c = 11.396 Å and β = 109.63° (Templeton and Zalkin, Acta Crystallographica 16, 762, 1963; COD 2310499). The relaxed volume is the same. In the measured cell, the relaxed fractional coordinates put every atom within 0.08 Å of its measured place."], "notes_on_the_results": {"notes": ["Relaxed Eu₂W₃O₁₂: space group C2/c, 34 atoms in the primitive cell, 13.89 Å³ per atom, 7.37 g/cm³", "Neighbours: Eu has 8 O at 2.35 to 2.45 Å [distorted EuO₈ triangular dodecahedron]. W1 has 4 O (2 at 1.77 and 2 at 1.81 Å) [WO₄ tetrahedron, angles 104 to 121°]. W2 has 5 O (4 at 1.75 to 1.88 and 1 at 2.15 Å). O1, O5 and O6 have 1 W at 1.75 to 1.79 Å and 1 Eu at 2.35 to 2.42 Å. O2 has 2 W at 1.88 and 2.15 Å (107° apart) and 1 Eu at 2.39 Å. O3 and O4 have 1 W at 1.81 to 1.85 Å and 2 Eu at 2.36 to 2.45 Å. The shortest W–W distance is 3.25 Å, Eu–W 3.66 Å and Eu–Eu 3.89 Å.", "Formation energy: −2.485 eV per atom, from bcc Eu (space group Im-3m, antiferromagnetic in PBEsol), bcc W (space group Im-3m) and O₂ molecules.", "A moment of about 6 μB marks Eu as trivalent, or nearly so. The real trivalent ion has no moment in its ground state, since its orbital moment, which is left out here, cancels its spin. Functionals also tend to put its one empty majority-spin 4f level too low, which can make a gap far too narrow.", "Magnetism: ferromagnetic, with a net moment of 12.00 μB per formula unit (μ₀M = 0.592 T). The moments within atomic spheres, whose radii are about 0.4 of each atom's shortest bond and so grow with it, are Eu 5.97, O4 −0.05, O6 −0.03 μB.", "This is the lowest state found from 16 collinear starts. On the structure relaxed from parallel spins, rougher runs with fewer k-points give the states these energies in meV per Eu, by the share of Eu–Eu pairs that are opposed: parallel, 0; none at 3.89 Å, all at 4.05 Å and none at 5.06 Å, +6.6; none at 3.89 Å, none at 4.05 Å and all at 5.06 Å, +10.6; none at 3.89 Å, all at 4.05 Å and all at 5.06 Å, +11.0; all at 3.89 Å, none at 4.05 Å and none at 5.06 Å, +11.9. With the full k-points, and relaxed only where that promised a gain, the best other state lies 6.6 meV per Eu higher. The list leaves out further states, from +13.3 up.", "Band gap (PBEsol): none, so it is a metal. Its Fermi level lies about 0.1 eV below a gap of about 3.2 eV, with 4 holes between them for every 34 atoms. The density of states at the Fermi level, averaged over about 0.1 eV, is 1.24 per eV per atom. Its spin polarisation is 100%, in favour of the majority spin. It is a half-metal: the minority spin has a gap of 3.88 eV, with the Fermi level 0.55 eV above the gap's lower edge. But PBEsol puts europium's filled 4f states too high, which often closes a gap, and makes what is said of the two spins unreliable. The electrons here nearly fill whole bands, so the real crystal may well be a semiconductor."], "on_the_method": {"caveats": ["A moment of about 6 μB marks Eu as trivalent, or nearly so. The real trivalent ion has no moment in its ground state, since its orbital moment, which is left out here, cancels its spin. Functionals also tend to put its one empty majority-spin 4f level too low, which can make a gap far too narrow.", "The density of states at the Fermi level, averaged over about 0.1 eV, is 1.24 per eV per atom. Its spin polarisation is 100%, in favour of the majority spin. It is a half-metal: the minority spin has a gap of 3.88 eV, with the Fermi level 0.55 eV above the gap's lower edge. But PBEsol puts europium's filled 4f states too high, which often closes a gap, and makes what is said of the two spins unreliable."]}}, "run_times": {"this_calculation": ["The learned potential PET-OMat, first guess at the structure, which DFT may not use (34 atoms): 14 s on 4 vCPUs (Intel Xeon).", "PBEsol single point (34 atoms, 18 k-points, spin-polarised): 50 s on 4 vCPUs (AMD EPYC).", "PBEsol single point, 21 runs (spin-polarised): from 13 s (34 atoms, 45 k-points, light settings) to 4.0 min (68 atoms, 120 k-points) on 16 vCPUs, summing to 26 min.", "PBEsol relaxation (34 atoms, 96 k-points, spin-polarised, 10 steps): 10 min on 16 vCPUs (Intel Xeon).", "PBEsol single point with band energies, 2 runs (34 atoms, 240 k-points, spin-polarised): 1.8 min (bands at 10 k-points) and 4.3 min (bands at 154 k-points) on 16 vCPUs (AMD EPYC).", "Together these used 11 vCPU-hours."]}}